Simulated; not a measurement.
{"formula": "SrSc4Si5O17", "space_group": "P2_1/m", "property": "spin–orbit splittings at the band edges", "method": {"name": "r²SCAN with spin–orbit coupling", "program": "dft", "known_error": "In our tests on 11 semiconductors with no atom heavier than tellurium, r²SCAN's split-off energies were typically 5% under the measured ones (in Carrier and Wei, arXiv:cond-mat/0403409), while its gaps are usually too narrow, and its spin splittings have had only one test against measurement (Sakano et al., arXiv:1205.3005)."}, "notes": ["The bands, and so the gap, were made self-consistent with spin–orbit coupling, with no atom moved.", "The crystal has an inversion, which with time reversal keeps every level twofold, so no band's spins are split.", "Coordinates of k are in the reciprocal axes of the conventional cell.", "The remaining notes are on the crystal's structure and ground state.", "The gap in r²SCAN is typically 20 to 30% too narrow, by our tests."], "structure": {"cell": {"a": 5.278, "b": 19.255, "c": 6.565, "beta": 106.56}, "sites": [["Sr", "2e", 0.2322, 0.25, 0.2745], ["Sc", "4f", 0.3042, 0.0381, 0.6124], ["Sc", "4f", 0.3581, 0.6601, 0.0384], ["Si", "2e", 0.0633, 0.25, 0.757], ["Si", "4f", 0.198, 0.0635, 0.0907], ["Si", "4f", 0.234, 0.6328, 0.5154], ["O", "2a", 0, 0, 0], ["O", "2e", 0.3638, 0.25, 0.9084], ["O", "2e", 0.8509, 0.25, 0.8932], ["O", "4f", 0.0239, 0.1833, 0.5979], ["O", "4f", 0.0287, 0.1323, 0.1028], ["O", "4f", 0.092, 0.5595, 0.5352], ["O", "4f", 0.3738, 0.0756, 0.9242], ["O", "4f", 0.3861, 0.0357, 0.3189], ["O", "4f", 0.3896, 0.6707, 0.7339], ["O", "4f", 0.4186, 0.6271, 0.3548]], "relaxed_in": "r²SCAN", "starting_structure": "a calculated one from the Materials Project"}, "values": {"r²SCAN_gap_without_the_coupling_eV": 5.04, "r²SCAN_gap_with_the_coupling_eV": 5.04, "valence_top_at": "zone-boundary point k = (0, 0, 0.5)", "conduction_bottom_at": "zone-boundary point k = (0.5, 0, −0.5)", "valence_spin_splitting_meV": 0, "valence_spin_splitting_coefficient_α_eV_Å": 0, "conduction_spin_splitting_meV": 0, "conduction_spin_splitting_coefficient_α_eV_Å": 0}, "ground_state": {"method": "r²SCAN", "program": "dft", "energy_above_hull_meV_per_atom": 0, "magnetic_order": "none"}, "notes_on_the_results": {"notes": ["Without the coupling, neither edge is a threefold level that lies clear of the other bands, so no split-off energy is given."]}, "run_times": {"this_property": ["r²SCAN+SOC single point with band energies (54 atoms, 20 k-points, with a search for the band edges over many further k-points): 3.1 min on 16 vCPUs (Intel Xeon)."]}}